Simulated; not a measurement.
{"conductor": "Al3Sc (L12)", "space_group": "Pm-3m (221)", "shape": "a free-standing (111) film", "atoms_in_the_bare_cut's_repeat": "Al39Sc13", "cover_on_the_upper_face": "O", "nominal_thickness_nm_at_r²SCAN's_lattice": 3.07, "series": ["The (111) films of Al3Sc (L12), with O on the upper face", "Covers on the 3.07 nm (111) film of Al3Sc (L12)"], "about": "The ballistic conductance counts the channels that are open along the current, with the atoms at rest. It's the most that this perfect periodic structure could pass, with ideal contacts, and isn't a resistivity: a real line conducts far less once it's longer than a mean free path, and roughness can scatter its surface's states most.", "method": "Plane-wave PAW DFT in VASP, in r²SCAN, PBEsol and RPBE, at 450 eV, with the datasets O, Al and Sc_sv, about 13 Å of vacuum and no dipole correction. The structure is r²SCAN's, and in PBEsol and RPBE it's scaled evenly to that method's own bulk volume, without being relaxed again. The self-consistent run, which gives the work function, has a Gaussian smearing of 0.06 eV, and k-points that span 60 Å or more. In its fixed potential we took the bands and their slopes at 73 k-points in r²SCAN. Our own script then continued each level linearly across its cell of that mesh, found the chemical potential at 300 K, and averaged the number of open channels over the electrons' energies. The bulk's values are calculated likewise, along the same direction. The nominal thickness is that of a layer that holds the conductor's atoms at the bulk's mean volume for an atom. The adsorption energy is over the bare film and half of a molecule of O2, at 0 K and with no zero-point energy, so a negative one binds. 1 fΩ m² is 10⁻¹⁵ Ω m², and one quantum is 77.5 µS.", "structure_found_by": "It's a flat cut through the crystal. It keeps r²SCAN's bulk lattice along its plane, in the shortest repeat. PBEsol relaxed all its atoms, both as cut and from a shaken start with no symmetry. The shaken one ended no lower, to within 13 meV, so r²SCAN then relaxed the other. Longer repeats and other packings weren't searched, so it needn't be the lowest form, and a real film might reconstruct or break up. One O atom in each repeat was then set on the upper face at 6 places in turn, and the whole film was shaken and relaxed in PBEsol. Those ended up to 1.22 eV apart, and r²SCAN relaxed the lowest, in any symmetry that it nearly had and that cost it no energy. It did the same for the next that was over 0.02 eV higher, and this is the lower of the two. Other coverages, other orders and starts beneath the face weren't tried. The cover has one atom in each repeat of the bare film, or 3.5 per nm². It's perfectly ordered, so it changes the bands but scatters nothing. Its atoms lie 5.8 Å apart, in rows that are 5.0 Å apart and run at 60° to [10-1] and 30° to [1-21]. r²SCAN's relaxation has 0.1 eV of smearing, and k-points that span 40 Å or more. With those it also tried a start with parallel moments and one with mixed signs. No moment of 0.1 μB stayed that lowers the cell by 3 meV, so the final runs start with no spin.", "tests": "Our sums gave free electrons' exact conductance within 1% in one, two and three dimensions, but they can miscount at a node or a small gap, usually upwards, unless the mesh there is very fine. Several metals' bulk conductances are within about 1% of those that a second code, our DFT code, gave by another method, and CoSi's and CuAl2's within 3%. A finer mesh moved most tested bulks' by at most about 1%. In seven films, of Cu, Ru, Mo, NiAl, MoP, CoSi and NbAs, a cutoff of 600 eV, 5 Å more vacuum, denser k-points or a finer mesh for the bands moved r²SCAN's conductance by at most 1.1%, its excess energy by 0.4% and its work function by 0.03 eV (0.7%). ", "lab_check": "The conductance hasn't been checked against measurements. The work functions missed our check, on 24 clean faces of ten elements, in films of 1.5 nm or more, against Derry, Kern and Worth's recommended values (as arXiv:1902.07811 quotes them). On average r²SCAN's were 0.28 eV (5.9%) off, PBEsol's 0.20 eV (4.2%) and RPBE's 0.41 eV (8.7%), mostly too low, where our mark was 5%. Their changes between faces were 38 to 43% off, against a mark of 35%, though about 89% had the right sign.", "results": {"r²SCAN": {"ballistic_conductance_along": {"[10-1]": {"in_quanta_of_2e2_over_h_per_nm_of_width": 14.4, "per_area_of_the_cross_section_per_fOhm_m2": 0.363, "the_bulk's_per_fOhm_m2": 0.571, "over_the_bulk's": 0.635, "over_the_bare_film's": 0.963, "quanta_with_the_chemical_potential_shifted_by_eV": {"-0.2": 15.3, "-0.1": 14.7, "+0.1": 13.8, "+0.2": 14.0}, "conductivity_over_the_bulk's_if_all_states_had_one_lifetime": 0.423}, "[1-21]": {"in_quanta_of_2e2_over_h_per_nm_of_width": 14.2, "per_area_of_the_cross_section_per_fOhm_m2": 0.359, "the_bulk's_per_fOhm_m2": 0.562, "over_the_bulk's": 0.639, "over_the_bare_film's": 0.982, "quanta_with_the_chemical_potential_shifted_by_eV": {"-0.2": 15.1, "-0.1": 14.5, "+0.1": 13.9, "+0.2": 13.8}, "conductivity_over_the_bulk's_if_all_states_had_one_lifetime": 0.424}}, "density_of_states_at_the_chemical_potential_per_eV_and_atom_of_the_conductor": 0.314, "the_bulk's_density_of_states": 0.291, "mean_of_the_two_faces'_work_functions_eV": 4.3, "adsorption_energy_eV_per_atom": -4.84}, "PBEsol": {"lengths_scaled_by": 0.9967, "ballistic_conductance_along": {"[10-1]": {"in_quanta_of_2e2_over_h_per_nm_of_width": 14.5, "per_area_of_the_cross_section_per_fOhm_m2": 0.368, "the_bulk's_per_fOhm_m2": 0.576, "over_the_bulk's": 0.639, "over_the_bare_film's": 0.966, "quanta_with_the_chemical_potential_shifted_by_eV": {"-0.2": 15.7, "-0.1": 15.0, "+0.1": 14.1, "+0.2": 14.5}, "conductivity_over_the_bulk's_if_all_states_had_one_lifetime": 0.426}, "[1-21]": {"in_quanta_of_2e2_over_h_per_nm_of_width": 14.3, "per_area_of_the_cross_section_per_fOhm_m2": 0.363, "the_bulk's_per_fOhm_m2": 0.567, "over_the_bulk's": 0.641, "over_the_bare_film's": 0.983, "quanta_with_the_chemical_potential_shifted_by_eV": {"-0.2": 15.5, "-0.1": 14.7, "+0.1": 14.1, "+0.2": 14.3}, "conductivity_over_the_bulk's_if_all_states_had_one_lifetime": 0.429}}, "density_of_states_at_the_chemical_potential_per_eV_and_atom_of_the_conductor": 0.337, "the_bulk's_density_of_states": 0.31, "mean_of_the_two_faces'_work_functions_eV": 4.3, "adsorption_energy_eV_per_atom": -4.64}, "RPBE": {"lengths_scaled_by": 1.0122, "ballistic_conductance_along": {"[10-1]": {"in_quanta_of_2e2_over_h_per_nm_of_width": 14.2, "per_area_of_the_cross_section_per_fOhm_m2": 0.355, "the_bulk's_per_fOhm_m2": 0.562, "over_the_bulk's": 0.632, "over_the_bare_film's": 0.943, "quanta_with_the_chemical_potential_shifted_by_eV": {"-0.2": 15.4, "-0.1": 14.7, "+0.1": 13.6, "+0.2": 14.2}, "conductivity_over_the_bulk's_if_all_states_had_one_lifetime": 0.425}, "[1-21]": {"in_quanta_of_2e2_over_h_per_nm_of_width": 14.1, "per_area_of_the_cross_section_per_fOhm_m2": 0.351, "the_bulk's_per_fOhm_m2": 0.556, "over_the_bulk's": 0.632, "over_the_bare_film's": 0.962, "quanta_with_the_chemical_potential_shifted_by_eV": {"-0.2": 15.1, "-0.1": 14.5, "+0.1": 13.7, "+0.2": 14.0}, "conductivity_over_the_bulk's_if_all_states_had_one_lifetime": 0.428}}, "density_of_states_at_the_chemical_potential_per_eV_and_atom_of_the_conductor": 0.339, "the_bulk's_density_of_states": 0.328, "mean_of_the_two_faces'_work_functions_eV": 4.14, "adsorption_energy_eV_per_atom": -4.21}}, "agreement_on_the_conductance_per_area": {"[10-1]": {"range_across_methods_as_percent_of_their_mean": 4, "it_is": "below the bulk's in every method"}, "[1-21]": {"range_across_methods_as_percent_of_their_mean": 3, "it_is": "below the bulk's in every method"}}, "inside_the_film": {"about": "In r²SCAN. The shares of the conductance along [10-1] weigh each state by its projections on the atoms' spheres, which favour d orbitals.", "layers": 13, "spacings_of_the_top_layers_in_the_bulk_and_here_A": [[2.359, 2.455], [2.359, 2.381], [2.359, 2.365]], "the_cover": {"atoms_per_nm2": 3.5, "height_over_the_conductor's_highest_atom_A": 0.76, "bonds_within_1.25_times_its_shortest_A": {"Al": [1.82, 1.82], "Sc": [2.04]}, "percent_of_the_conductance": 0.8}, "percent_of_the_conductance_by_layer_from_the_top": [["Al3Sc", 6.8], ["Al3Sc", 7.4], ["Al3Sc", 6.6], ["Al3Sc", 7.2], ["Al3Sc", 8.4], ["Al3Sc", 8.6], ["Al3Sc", 8.2], ["Al3Sc", 7.9], ["Al3Sc", 7.8], ["Al3Sc", 6.6], ["Al3Sc", 6.4], ["Al3Sc", 8.4], ["Al3Sc", 8.8]], "surface_states": {"about": "States with over three quarters of their weight within 5 Å of the outermost atoms. We haven't tested which of them are topological.", "percent_of_the_conductance": 5, "percent_of_the_atoms_that_lie_there": 40}}, "structure_in_r²SCAN": {"repeat_A": [[5.7793, 0.0, 0.0], [2.8897, 5.0051, 0.0]], "currents'_directions": {"[10-1]": [1.0, 0.0, 0.0], "[1-21]": [0.0, -1.0, 0.0]}, "atoms_A": [["Al", 4.306, 2.496, 7.357], ["Al", 2.887, 0.036, 7.359], ["Al", 1.466, 2.497, 7.359], ["Sc", -0.004, 0.008, 7.52], ["Al", 1.466, 0.856, 9.803], ["Al", 2.886, 3.315, 9.803], ["Al", 4.305, 0.857, 9.803], ["Sc", 5.775, 3.344, 9.875], ["Al", 7.222, 4.179, 12.207], ["Al", 5.775, 1.673, 12.207], ["Al", 4.328, 4.179, 12.207], ["Sc", 2.885, 1.676, 12.21], ["Al", 4.332, 2.511, 14.57], ["Al", 2.884, 0.003, 14.57], ["Al", 1.436, 2.511, 14.57], ["Sc", -0.006, 0.007, 14.581], ["Al", 1.439, 0.84, 16.934], ["Al", 2.882, 3.341, 16.933], ["Al", 4.326, 0.84, 16.933], ["Sc", 5.772, 3.342, 16.941], ["Al", 7.214, 4.175, 19.3], ["Al", 5.77, 1.675, 19.3], ["Al", 4.327, 4.175, 19.3], ["Sc", 2.881, 1.673, 19.299], ["Al", 4.325, 2.507, 21.662], ["Al", 2.88, 0.004, 21.662], ["Al", 1.435, 2.506, 21.662], ["Sc", -0.01, 0.004, 21.662], ["Al", 1.436, 0.839, 24.022], ["Al", 2.881, 3.339, 24.023], ["Al", 4.324, 0.84, 24.023], ["Sc", 5.77, 3.341, 24.025], ["Al", 7.213, 4.174, 26.39], ["Al", 5.77, 1.673, 26.389], ["Al", 4.325, 4.175, 26.389], ["Sc", 2.881, 1.673, 26.385], ["Al", 4.328, 2.508, 28.745], ["Al", 2.882, 0.006, 28.754], ["Al", 1.438, 2.508, 28.754], ["Sc", -0.008, 0.005, 28.75], ["Al", 1.432, 0.836, 31.115], ["Al", 2.877, 3.341, 31.114], ["Al", 4.324, 0.836, 31.114], ["Sc", 5.763, 3.337, 31.12], ["Al", 7.202, 4.168, 33.474], ["Al", 5.768, 1.691, 33.535], ["Al", 4.34, 4.165, 33.535], ["Sc", 2.871, 1.668, 33.443], ["Al", 4.313, 2.5, 35.792], ["Al", 2.894, -0.068, 36.067], ["Al", 1.379, 2.555, 36.067], ["Sc", -0.009, 0.004, 35.879], ["O", 1.558, 0.909, 36.829]]}, "run_times": ["r²SCAN relaxation of a bulk crystal, in VASP (4 atoms): 21 s on 16 vCPUs (AMD EPYC).", "r²SCAN bands of a bulk crystal, in VASP (4 atoms): 249 s on 32 vCPUs (Intel Xeon).", "PBEsol relaxation of a bulk crystal, in VASP, 2 runs (4 atoms): 11 to 19 s each on 16 vCPUs (AMD EPYC).", "PBEsol bands of a bulk crystal, in VASP (4 atoms): 132 s on 32 vCPUs (AMD EPYC).", "RPBE relaxation of a bulk crystal, in VASP, 2 runs (4 atoms): 11 to 17 s each on 16 vCPUs (AMD EPYC).", "RPBE bands of a bulk crystal, in VASP (4 atoms): 50 s on 32 vCPUs (AMD EPYC).", "PBEsol relaxation of a film, in VASP, 10 runs (52 to 53 atoms): 764 to 8,660 s each on 32 vCPUs (AMD EPYC, Intel Xeon).", "r²SCAN relaxation of a film, in VASP, 3 runs (52 to 53 atoms): 4,124 to 13,460 s each on 32 vCPUs (AMD EPYC).", "r²SCAN single point of a film, in VASP, 7 runs (52 to 53 atoms): 1,264 to 14,640 s each on 32 vCPUs (AMD EPYC, Intel Xeon).", "r²SCAN bands of a film, in VASP, 2 runs (52 to 53 atoms): 5,364 to 13,348 s each on 32 vCPUs (AMD EPYC).", "r²SCAN single point of a bulk crystal, in VASP (4 atoms): 198 s on 16 vCPUs (AMD EPYC).", "PBEsol bands of a film, in VASP, 2 runs (52 to 53 atoms): 1,840 to 5,453 s each on 32 vCPUs (AMD EPYC, Intel Xeon).", "PBEsol single point of a bulk crystal, in VASP (4 atoms): 56 s on 16 vCPUs (AMD EPYC).", "RPBE bands of a film, in VASP, 2 runs (52 to 53 atoms): 2,154 to 5,220 s each on 32 vCPUs (AMD EPYC).", "RPBE single point of a bulk crystal, in VASP (4 atoms): 57 s on 16 vCPUs (Intel Xeon).", "PBEsol relaxation of a film, in VASP, which ended unfinished (53 atoms): 13,068 s on 32 vCPUs (AMD EPYC).", "r²SCAN relaxation of a molecule, in VASP, 2 runs (2 atoms): 24 to 63 s each on 16 vCPUs (AMD EPYC).", "r²SCAN single point of a molecule, in VASP (2 atoms): 34 s on 16 vCPUs (AMD EPYC).", "PBEsol single point of a film, in VASP (52 atoms): 832 s on 32 vCPUs (AMD EPYC).", "PBEsol relaxation of a molecule, in VASP, 2 runs (2 atoms): 14 to 30 s each on 16 vCPUs (AMD EPYC).", "PBEsol single point of a molecule, in VASP (2 atoms): 14 s on 16 vCPUs (AMD EPYC).", "RPBE single point of a film, in VASP (52 atoms): 769 s on 32 vCPUs (AMD EPYC).", "RPBE relaxation of a molecule, in VASP, 2 runs (2 atoms): 17 to 28 s each on 16 vCPUs (AMD EPYC).", "RPBE single point of a molecule, in VASP (2 atoms): 13 s on 16 vCPUs (AMD EPYC)."]}